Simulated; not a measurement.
{"formula": "Mg8Ag", "space_group": "I4/mmm", "property": "electric field gradients and quadrupole couplings", "method": {"name": "r²SCAN", "program": "dft", "known_error": "In our tests on 74 crystals, 83 quadrupole couplings of various elements lay typically 10% from the measured ones, and within 25% four times in five, though small ones can be far off."}, "notes": ["The gradients are for atoms at rest. Vzz is the tensor's principal value of largest size. A coupling is the size of eQVzz/h, for the isotope's tabulated quadrupole moment Q (Stone, IAEA, INDC(NDS)-0833, 2021). A site's number counts its element's sites in the structure's order."], "caution": "Some of these results are doubtful; see the notes after them.", "values": {"sites": {"Mg1": {"Vzz_1e21_V_per_m2": 0.28, "asymmetry": 0.73, "Vzz_axis": "along c", "isotope": "25Mg", "quadrupole_coupling_size_MHz": 1.35, "highest_NQR_line_MHz": 0.374}, "Mg2": {"Vzz_1e21_V_per_m2": 0.16, "asymmetry": 0.02, "Vzz_axis": "along c", "isotope": "25Mg", "quadrupole_coupling_size_MHz": 0.774, "highest_NQR_line_MHz": 0.232}, "Ag": {"Vzz_1e21_V_per_m2": 2.27, "asymmetry": 0.0}}}, "structure": {"cell": {"a": 9.779, "c": 4.021}, "sites": [["Mg", "8h", 0.3403, 0.3403, 0], ["Mg", "8i", 0.3312, 0, 0], ["Ag", "2a", 0, 0, 0]], "relaxed_in": "r²SCAN", "starting_structure": "a calculated one from the Alexandria database"}, "ground_state": {"method": "r²SCAN", "program": "dft", "energy_above_hull_meV_per_atom": 45, "magnetic_order": "none"}, "notes_on_the_results": {"notes": ["At Mg2, a coarser mesh of k-points changes the gradient by 8%.", "At Ag, a coarser mesh of k-points may change the gradient by up to a quarter, or by 0.04 × 10²¹ V/m² where it is small.", "The remaining notes are on the crystal's structure and ground state.", "The crystal's relaxation moved far from the starting structure."]}, "run_times": {"this_property": ["r²SCAN single point with electric field gradients (9 atoms, 2,187 k-points): 11 s on 16 vCPUs (AMD EPYC).", "r²SCAN single point with electric field gradients (9 atoms, 1,029 k-points): 17 s on 4 vCPUs (AMD EPYC).", "Together these used 4.1 vCPU-minutes."]}}